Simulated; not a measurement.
{"formula": "Sc3IrO6", "space_group": "R-3", "property": "Mössbauer parameters", "of": {"nucleus": "193Ir"}, "method": {"name": "r²SCAN", "program": "dft", "known_error": "These runs use's own PAW data, which differ from the ground state's."}, "notes": ["Spin–orbit coupling is left out, which can move the gradients at and beside Ir. In our tests it moved some heavy elements' by next to nothing, and Bi's in Bi₂Se₃ by over half.", "The remaining notes are on the crystal's structure and ground state.", "In our tests on compounds of Rh, Ir, Pd, Pt or Au with oxygen or a halogen, the gap in r²SCAN was typically 30 to 50% narrower than HSE06's, which may itself be too wide.", "With spin–orbit coupling a gap in r²SCAN is usually too narrow, so it needn't be nearer the real one than the gap without."], "values": {"sites": {"Ir1": {"isomer_shift_mm_per_s": -1.88, "quadrupole_splitting_mm_per_s": -0.26, "Vzz_1e21_V_per_m2": -1.68, "asymmetry": 0, "Vzz_axis": "along c"}, "Ir2": {"isomer_shift_mm_per_s": -2.25, "quadrupole_splitting_mm_per_s": -0.77, "Vzz_1e21_V_per_m2": -5.01, "asymmetry": 0, "Vzz_axis": "along c"}}, "mean_isomer_shift_mm_per_s": -2.06}, "structure": {"cell": {"a": 8.851, "c": 10.367}, "sites": [["Sc", "18f", 0.0425, 0.2665, 0.2057], ["Ir", "3a", 0, 0, 0], ["Ir", "3b", 0, 0, 0.5], ["O", "18f", 0.0212, 0.2148, 0.4011], ["O", "18f", 0.0275, 0.1861, 0.8694]], "relaxed_in": "r²SCAN", "starting_structure": "a calculated one from the Alexandria database"}, "ground_state": {"method": "r²SCAN", "program": "dft", "energy_above_hull_meV_per_atom": 74, "magnetic_order": "none"}, "notes_on_the_results": {"notes": ["The parameters are for atoms at rest. Velocities are for the γ ray of 73 keV. The splitting has the sign of eQVzz, for the ground level's tabulated quadrupole moment Q of +751 mb (Stone, IAEA, INDC(NDS)-0833, 2021). A site's number counts its element's sites in the structure's order.", "By Löwdin's projections in the DFT code, Ir1's d orbitals hold 7.35 electrons, and dxy + dx²−y² − (dxz + dyz)/2 − dz² is +0.25, with z along the axis of Vzz; Ir2's d orbitals hold 7.36 electrons, and dxy + dx²−y² − (dxz + dyz)/2 − dz² is −0.27, with z along the axis of Vzz. These counts move charge from anions to cations, so they compare only between sites with like neighbours, and to about 0.03 electron. A positive imbalance makes Vzz more positive, but uneven p orbitals, which aren't counted, often outweigh it.", "The isomer shift is against Ir metal, from the density at the nucleus by a straight line that is fitted to the measured shifts of 7 sites. So few sites make the known error itself unsure, and five of them are complex ions, which we calculated in salts of our own choice."]}, "run_times": {"this_property": ["r²SCAN single point with electric field gradients (20 atoms, 196 k-points): 21 s on 4 vCPUs (Intel Xeon).", "r²SCAN single point (20 atoms, 196 k-points): 8 s on 16 vCPUs (AMD EPYC).", "Together these used 3.5 vCPU-minutes."]}}